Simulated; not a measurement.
{"formula": "Ca3Cu2In3", "space_group": "C2/m", "property": "relaxed structure and formation energy", "method": {"name": "r²SCAN", "program": "dft", "known_error": "On alloys and other crystals with few anions or none in our tests, it missed measured formation enthalpies by 0.05 eV per atom and volumes by 1.5% on average. Its competing phases and elements may have used any of our builds. Put on one zero, their energies agreed within 0.13 meV per atom in nine of ten, but about one magnetic run in fifty ended in another state."}, "notes": ["A learned potential took the relaxation's first steps, and DFT finished it. No distortion of lower symmetry was looked for, except any that an order of spins or orbitals brings, so the crystal may be unstable against one.", "The hull is built from a list of measured and predicted phases of these elements, in the same method. Most of those were relaxed by a learned potential and then loosely by DFT, which in a few left the potential's cell as it was.", "In our tests the cohesive energies of 22 transition metals missed by 0.4 eV per atom on average, and a compound carries its elements' errors in proportion.", "The states at the Fermi level are averaged over about 0.1 eV.", "A label such as Ca1 counts that element's sites, in the structure's order.", "The formation energy is relative to fcc Ca, fcc Cu and tetragonal In.", "Our list of phases has no other structure of this formula, so none was compared."], "values": {"formation_energy_eV_per_atom": -0.389, "energy_above_hull_meV_per_atom": 56, "cohesive_energy_eV_per_atom": 3.04, "band_gap_eV": 0.0, "states_at_fermi_level_per_eV_per_atom": 0.49, "unenhanced_sommerfeld_coefficient_mJ_per_K2_per_mol_of_atoms": 1.16, "density_g_per_cm3": 5.01, "volume_Å3_per_atom": 24.5, "magnetic_order": "none", "dimensions_of_bonding": 3, "is_polar": false, "nearest_neighbours_Å": {"Cu–Cu": 2.6, "Cu–In": 2.63, "Ca–Cu": 2.8, "Ca–In": 3.24}, "neighbours": {"Ca1": "8 In (4 at 3.24 and 4 at 3.42 Å) and 4 Ca (2 at 3.70 and 2 at 3.83 Å)", "Ca2": "4 Cu (1 at 2.80, 1 at 3.00 and 2 at 3.23 Å), 7 In at 3.37 to 3.63 Å and 2 Ca at 3.70 and 3.83 Å", "Cu": "2 Cu at 2.60 Å, 3 In (2 at 2.63 and 1 at 2.64 Å) and 4 Ca (1 at 2.80, 1 at 3.00 and 2 at 3.23 Å)", "In1": "8 Ca (4 at 3.42 and 4 at 3.45 Å) and 4 In (2 at 3.57 and 2 at 3.59 Å) [cuboctahedron]", "In2": "3 Cu (2 at 2.63 and 1 at 2.64 Å), 6 Ca (2 at 3.24, 2 at 3.37 and 2 at 3.50 Å) and 2 In at 3.57 and 3.59 Å"}, "lowest_mixture_of_other_formulas": [{"formula": "CaIn", "space_group": "I4/mmm", "share_of_atoms": 0.55, "formation_energy_eV_per_atom": -0.586, "structure_is_from": "the Materials Project"}, {"formula": "CaCu5", "space_group": "P6/mmm", "share_of_atoms": 0.3, "formation_energy_eV_per_atom": -0.115, "structure_is_from": "the Materials Project"}, {"formula": "CaIn2", "space_group": "P6_3/mmc", "share_of_atoms": 0.15, "formation_energy_eV_per_atom": -0.594, "structure_is_from": "the Materials Project"}], "energy_above_that_mixture_meV_per_atom": 56}, "structure": {"cell": {"a": 17.363, "b": 4.342, "c": 5.29, "beta": 100.6}, "sites": [["Ca", "2a", 0, 0, 0], ["Ca", "4i", 0.1572, 0, 0.5778], ["Cu", "4i", 0.227, 0, 0.0995], ["In", "2d", 0, 0.5, 0.5], ["In", "4i", 0.3587, 0, 0.9165]], "relaxed_in": "r²SCAN", "before_relaxation": {"source": "a calculated one from the Alexandria database", "space_group": "C2/m", "cell": {"a": 17.873, "b": 4.262, "c": 5.381, "beta": 100.45}, "sites": [["Ca", "2a", 0, 0, 0], ["Ca", "4i", 0.1579, 0, 0.5806], ["Cu", "4i", 0.23, 0, 0.1067], ["In", "2d", 0, 0.5, 0.5], ["In", "4i", 0.3607, 0, 0.9178]]}}, "notes_on_the_results": {"notes": ["No moments survive from a start with parallel spins."]}, "run_times": {"relaxation_and_ground_state": ["The learned potential PET-MAD, first guess at the structure, which DFT may not use (8 atoms): 12 s on 4 vCPUs (AMD EPYC).", "r²SCAN single point, 2 runs (8 atoms): 12 s (189 k-points, light settings) and 16 s (60 k-points, spin-polarised) on 4 vCPUs (AMD EPYC).", "r²SCAN single point, 2 runs (8 atoms): 8 s (189 k-points, spin-polarised, light settings) and 12 s (480 k-points) on 16 vCPUs (AMD EPYC).", "r²SCAN relaxation, 2 runs (8 atoms): 12 s (216 k-points, 5 steps) and 26 s (480 k-points, 6 steps) on 16 vCPUs (AMD EPYC).", "r²SCAN single point with band energies (8 atoms, 243 k-points, bands at 311 k-points): 14 s on 16 vCPUs (AMD EPYC).", "Together these used 22 vCPU-minutes."]}}